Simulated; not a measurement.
{"formula": "Ba3Zn8Al3", "space_group": "Immm", "property": "plasma frequency and Fermi velocity", "method": {"name": "r²SCAN", "program": "The DFT code and BoltzTraP2 26.3.1", "known_error": "In our tests on 28 metals, its plasma frequencies missed the measured ones by 13% in the median and were mostly too high, most of all in the magnets Fe and FeSn, at 1.7 and 2.6 times the measured."}, "notes": ["BoltzTraP2 interpolated the bands from 2106 irreducible k-points. The sums over the Fermi surface are at 300 K, without spin–orbit coupling. The plasma frequency is Drude's, unscreened. All electrons are taken to have one mean free path λ, which isn't calculated. Correlations that make electrons heavier are left out."], "values": {"plasma_frequency_eV": 3.58, "rms_fermi_velocity_1e5_m_per_s": 4.92, "resistivity_times_mean_free_path_1e-16_ohm_m2": 19.8, "lowest_plasma_frequency_eV": 2.71, "highest_plasma_frequency_eV": 4.48, "resistivity_times_mean_free_path_along_best_axis_1e-16_ohm_m2": 13.0, "resistivity_times_mean_free_path_along_worst_axis_1e-16_ohm_m2": 34.2}, "structure": {"cell": {"a": 4.328, "b": 11.278, "c": 12.905}, "sites": [["Ba", "2a", 0, 0, 0], ["Ba", "4i", 0, 0, 0.2824], ["Zn", "8l", 0, 0.2941, 0.1164], ["Zn", "8l", 0, 0.3059, 0.3218], ["Al", "2d", 0.5, 0, 0.5], ["Al", "4h", 0, 0.1864, 0.5]], "relaxed_in": "r²SCAN", "starting_structure": "a calculated one from the Alexandria database"}, "ground_state": {"method": "r²SCAN", "program": "dft", "energy_above_hull_meV_per_atom": 80, "magnetic_order": "none"}, "notes_on_the_results": {"notes": ["The plasma frequency is 4.48 eV along a, 3.34 along b and 2.71 along c, with a root mean square of 3.58. On their own k-mesh, these sums have 0.46 states per eV and atom at the Fermi level.", "The resistivity times λ is 13.0 × 10⁻¹⁶ Ω m² along a, 22.2 along b and 34.2 along c, with a harmonic mean of 19.8."]}, "run_times": {"this_property": ["r²SCAN single point with band energies, 9 runs (14 atoms, 135 k-points): from 11 s (bands at 54 k-points) to 72 s (bands at 2,106 k-points) on 16 vCPUs (Intel Xeon), summing to 5.7 min.", "BoltzTraP2, band interpolation and Boltzmann transport, 5 runs (14 atoms, 7 bands): from 3 s (54 irreducible k-points) to 22 s (2,106 irreducible k-points) on 4 vCPUs, summing to 42 s.", "Together these used 93 vCPU-minutes."]}}